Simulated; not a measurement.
{"formula": "V6AuAs", "space_group": "Pm-3", "property": "optical response and colour of a metal", "method": {"name": "r²SCAN", "program": "dft", "known_error": "In our tests on 21 metals, its reflectance near 633 nm missed the measured one by 4 percentage points in the median, but by 19 to 28 in copper, TiN and AuAl₂, and in an earlier test by 38 in VN."}, "notes": ["The spectrum is that of independent particles, without local fields or spin–orbit coupling. The free electrons' damping isn't calculated, but taken as 0.1 eV. The transitions between bands are smeared by 0.1 eV, and their lifetimes, which would smooth peaks and dips, are left out.", "A reflectance is a flat surface's at normal incidence, and the colour is that of its mirror reflection in daylight. They and ε are means over polarisations. The film is free-standing and has that mean ε, and the sunlight is AM1.5G. The sphere is far smaller than the wavelength, and a value for a range is a mean over photon energy.", "These are the figures of the magnetic order that is given, and can change much with that order. The plasma energy and colour can be far off if the moments are false. Its magnetic order, with its orbitals, has less symmetry than the structure, and so adds to any difference between polarisations. Domains, or warmth, would average that part out.", "The lowest plasmon is taken as the first energy at which ε₁ rises through zero with an ε₂ under 2, or under 5 if that zero is sharp. The strongest peak of energy loss can lie far higher. Over 8 eV ε₁ often grazes zero, so the plasmon can be many eV wide, and another zero could have counted. Its energy hasn't been tested against measurement.", "The remaining notes are on the crystal's structure and ground state.", "r²SCAN can give a metal moments that are too large, or that the real one lacks, and can choose the wrong order."], "caution": "The crystal's structure or ground state is in some doubt; see the notes after the results.", "values": {"unscreened_plasma_energy_of_free_electrons_eV": 1.44, "polarisation_of_plasmon_and_onset": "in the direction in which the crystal conducts best", "lowest_plasmon_eV": 17.75, "interband_onset_eV": null, "reflectance_percent": {"450 nm": 58, "550 nm": 61, "633 nm": 60, "650 nm": 60}, "permittivity_at_633_nm": {"ε1": 3.3, "ε2": 33}, "interband_ε2": {"0.5 eV": 67, "0.75 eV": 58, "1 eV": 42, "1.25 eV": 42, "1.5 eV": 43, "2 eV": 32, "3 eV": 21, "5 eV": 8.8}, "colour_CIELAB": {"L*": 82, "a*": -1, "b*": 2, "C*": 2}, "sunlight_absorbed_by_an_opaque_piece_percent": 39, "daylight_through_a_10_nm_film_percent": 14, "width_of_hyperbolic_range_eV": null, "absorption_of_a_small_sphere_in_water_um2_per_um3": {"400 to 700 nm": 10, "700 to 1350 nm": 3.1}, "mean_interband_ε2_from_800_to_2500_nm": 48}, "structure": {"cell": {"a": 4.834}, "sites": [["V", "6f", 0.2548, 0, 0.5], ["Au", "1a", 0, 0, 0], ["As", "1b", 0.5, 0.5, 0.5]], "relaxed_in": "r²SCAN", "starting_structure": "a calculated one from the Open Quantum Materials Database"}, "ground_state": {"method": "r²SCAN", "program": "dft", "energy_above_hull_meV_per_atom": 37, "magnetic_order": "antiferromagnetic"}, "notes_on_the_results": {"notes": ["The free electrons' plasma energy is 1.44 eV (1.7 at 55° from c, 1.3 at 35° from a and 1.3 at 45° from b). The plasmon is given for light polarised in the direction in which the crystal conducts best. With the transitions between bands, the lowest plasmon lies at 17.75 eV, where that polarisation's ε₁ rises through zero and ε₂, with the free electrons' part, is 0.88.", "For light polarised in the direction in which the crystal conducts best, the ε₂ of the transitions between bands is already over 1 at 0.3 eV, the lowest energy that is looked at, so no onset is given. A clear window, in which it stays under 1 just above the plasmon, is looked for only where the plasmon lies under 5 eV.", "At 633 nm, depending on the polarisation, the reflectance runs from 56 to 61%, a contrast of 5 points.", "The absorption of a small sphere of it in water has no strong, clear peak between 0.5 and 5 eV, but rises to 61 μm² per μm³ by 5 eV. The sphere's plasmon needs ε₁ near −3.5 and a small ε₂.", "From 2.10 eV to 2.77 eV, ε₁ is negative for one polarisation and positive for another. But to count as hyperbolic it has to be larger in size than ε₂ in both, and no such range is 0.05 eV wide. Within that stretch it comes nearest at 2.60 eV, where ε is −2.9 + 23i at 45° from b and 2.7 + 24i at 55° from a.", "The order of its spins splits polarisations that the structure makes alike, so its contrast between polarisations and any hyperbolic range may owe something to that order, and aren't given as values.", "The remaining notes are on the crystal's structure and ground state.", "In its magnetic order, a distortion strains the crystal by up to 0.7% and shifts atoms by up to 0.05 Å, which is averaged out in the structure that is given."]}, "run_times": {"this_property": ["r²SCAN single point with independent-particle optics (8 atoms, 864 k-points, 123 bands, k·p interpolation between the k-points, spin-polarised): 1.8 min on 16 vCPUs (AMD EPYC)."]}}